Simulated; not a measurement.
{"formula": "Cs2Pb(TeO3)2", "space_group": "R-3m", "property": "refractive index and optical absorption", "method": {"name": "r²SCAN by independent particles, moved to HSE06's gap, without excitons, local fields, phonons or spin–orbit coupling", "program": "dft", "known_error": "In our tests on 54 crystals with direct gaps over 1.2 eV, it missed the refractive index measured below the gap by 3% on average, while Abbe numbers were about a quarter too high, and absorption near the edge was often only half the measured."}, "notes": ["Local fields, which are strong in a molecule or a molecular ion, would lower the index most along its bonds, and can halve the birefringence. If p, d or f levels of Pb and Te form a band edge, spin–orbit coupling mixes them, which can brighten a weak or forbidden transition, though not one that parity forbids, and can shrink the spread between polarisations.", "The onsets share the error of HSE06's gap. In our tests on 56 compounds of Tl, Pb or Bi, HSE06 without spin–orbit coupling missed the measured gap by 0.5 eV on average, and was usually too wide.", "Coordinates of k are in the reciprocal axes of the conventional cell.", "The remaining notes are on the crystal's structure and ground state.", "The gap in r²SCAN is typically 20 to 30% too narrow, by our tests.", "With spin–orbit coupling a gap in r²SCAN is usually too narrow, so it needn't be nearer the real one than the gap without."], "caution": "Some of these results are doubtful; see the notes after them.", "structure": {"cell": {"a": 6.301, "c": 21.352}, "sites": [["Cs", "6c", 0, 0, 0.1926], ["Pb", "3a", 0, 0, 0], ["Te", "6c", 0, 0, 0.3741], ["O", "18h", 0.154, 0.846, 0.588]], "relaxed_in": "r²SCAN", "starting_structure": "a calculated one, made by putting other elements into a structure from the Materials Project or the Crystallography Open Database and relaxing it with the learned potential PET-OMat"}, "values": {"refractive_index_at_long_wavelengths": 1.91, "electronic_permittivity": 3.65, "refractive_index_at_589_nm": 1.96, "refractive_index_at_589_nm_by_polarisation": {"across c": 2.01, "along c": 1.87}, "birefringence_at_long_wavelengths": 0.12, "birefringence_at_589_nm": 0.136, "abbe_number": 24, "onset_of_direct_absorption_at_1_per_μm_eV": 4.21, "onset_above_band_gap_eV": 0.32, "onset_of_direct_absorption_at_10_per_μm_eV": 4.61, "direct_absorption_at_589_nm_per_μm": 0, "efficiency_of_an_ideal_solar_cell_0.5_μm_thick_by_direct_absorption_percent": 0.0}, "ground_state": {"method": "r²SCAN", "program": "dft", "energy_above_hull_meV_per_atom": 10, "magnetic_order": "none"}, "notes_on_the_results": {"notes": ["Every transition is moved up by 0.73 eV, which makes the least direct gap 4.13 eV, as in HSE06. The band gap in HSE06 is 3.88 eV, and without phonons nothing is absorbed between the two.", "The transition across r²SCAN's least direct gap, at the zone-boundary point k = (0.5, 0, 0.5), is weak: its Kane energy 2|p|²/m is 0.01 eV, as a mean over polarisations (0.02 across c and 0.00 along c). The first transition at that point whose mean Kane energy is 1 eV or more lies 0.98 eV higher.", "Some polarisation reaches 1 per μm at 4.19 eV, and at 4.35 eV all of them do, a spread of 0.16 eV. By axis, it is first reached at 4.19 eV across c and 4.35 eV along c. In between, the strongest absorption falls back to 1.4 per μm, at 4.34 eV.", "Up to 11 eV, the mean ε₂, smoothed by 0.1 eV, has 6 peaks, of which the lowest in energy and the most prominent are 3.4 at 5.1 eV, 3.9 at 5.6 eV, 4.5 at 7.0 eV and 3.8 at 8.4 eV.", "Spin–orbit coupling, which is left out, narrows the least direct gap by 0.09 eV, and may move the onsets by as much."]}, "run_times": {"this_property": ["HSE06 single point with band energies (11 atoms, 25 k-points, bands at 5 k-points): 15 s on 16 vCPUs (Intel Xeon).", "r²SCAN single point with independent-particle optics (11 atoms, 108 k-points, 97 bands, k·p interpolation between the k-points): 21 s on 4 vCPUs (AMD EPYC).", "r²SCAN single point with independent-particle optics (11 atoms, 108 k-points, 1 k-point for the optics, 22 empty bands): 7 s on 4 vCPUs (AMD EPYC).", "Together these used 5.9 vCPU-minutes."]}}